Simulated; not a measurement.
{"formula": "RbPSe6", "space_group": "Pca2_1", "property": "refractive index and optical absorption", "method": {"name": "r²SCAN+rVV10 by independent particles, moved to HSE06's gap, without excitons, local fields, phonons or spin–orbit coupling", "program": "dft", "known_error": "In our tests on 54 crystals with direct gaps over 1.2 eV, it missed the refractive index measured below the gap by 3% on average, while Abbe numbers were about a quarter too high, and absorption near the edge was often only half the measured."}, "notes": ["The onsets share the error of HSE06's gap. In our tests on 150 semiconductors to which it gave 1 to 4 eV, HSE06 missed the measured gap by 0.3 eV on average, and was up to about 1 eV too narrow in ionic ones.", "Coordinates of k are in the reciprocal axes of the conventional cell.", "The remaining notes are on the crystal's structure and ground state.", "The gap in r²SCAN+rVV10 is typically 20 to 30% too narrow, by our tests."], "caution": "Some of these results are doubtful; see the notes after them.", "values": {"refractive_index_at_long_wavelengths": 2.65, "electronic_permittivity": 7.0, "refractive_index_at_589_nm": 2.99, "refractive_index_at_589_nm_by_polarisation": {"along a": 2.79, "along b": 3.19, "along c": 2.98}, "birefringence_at_long_wavelengths": 0.27, "birefringence_at_589_nm": 0.396, "abbe_number": null, "onset_of_direct_absorption_at_1_per_μm_eV": 2.71, "onset_above_band_gap_eV": 0.02, "onset_of_direct_absorption_at_10_per_μm_eV": 2.77, "direct_absorption_at_589_nm_per_μm": 0, "efficiency_of_an_ideal_solar_cell_0.5_μm_thick_by_direct_absorption_percent": 8.6}, "structure": {"cell": {"a": 11.792, "b": 6.852, "c": 11.414}, "sites": [["Rb", "4a", 0.1317, 0.185, 0], ["P", "4a", 0.1659, 0.7714, 0.3091], ["Se", "4a", 0.0833, 0.6735, 0.1348], ["Se", "4a", 0.1051, 0.2559, 0.6889], ["Se", "4a", 0.1246, 0.0749, 0.3384], ["Se", "4a", 0.1297, 0.9327, 0.6098], ["Se", "4a", 0.1354, 0.5629, 0.4477], ["Se", "4a", 0.1456, 0.7352, 0.7798]], "relaxed_in": "r²SCAN+rVV10", "starting_structure": "a measured one from the Crystallography Open Database"}, "ground_state": {"method": "r²SCAN+rVV10", "program": "dft", "energy_above_hull_meV_per_atom": 0, "magnetic_order": "none"}, "notes_on_the_results": {"notes": ["Every transition is moved up by 0.58 eV, which makes the least direct gap 2.71 eV, as in HSE06. The band gap in HSE06 is 2.68 eV, and without phonons nothing is absorbed between the two.", "The transition across r²SCAN+rVV10's least direct gap, at a point near k = (0.35, 0.13, 0.04), is weak: its Kane energy 2|p|²/m is 0.15 eV, as a mean over polarisations (0.05 along a, 0.34 along b and 0.05 along c). The first transition at that point whose mean Kane energy is 1 eV or more lies 0.08 eV higher. But absorption is strong just above that gap, so the transition across the least direct gap doesn't describe the edge.", "Up to 10 eV, the mean ε₂, smoothed by 0.1 eV, has peaks of 12 at 3.6 eV and 6.6 at 8.2 eV.", "The mean index rises by 0.4524 from 656 to 486 nm, for an Abbe number of 4.4, which doesn't count, since the crystal absorbs at or near those wavelengths.", "Sunlight (AM1.5G) offers 4.2 mA/cm² above the band gap of 2.68 eV, of which a film 500 nm thick on a mirror, with no reflection at its front, absorbs 3.9. With only the radiative loss of a perfect absorber with that gap, a film's efficiency would be 8.6%.", "Spin–orbit coupling, which is left out, narrows the band gap by 0.05 eV, and may move the onsets by as much."]}, "run_times": {"this_property": ["HSE06 single point with band energies (32 atoms, 8 k-points, bands at 7 k-points): 70 s on 32 vCPUs (AMD EPYC).", "r²SCAN+rVV10 single point with independent-particle optics, 2 runs (32 atoms, 24 k-points): 47 s (1 k-point for the optics, 59 empty bands) and 23 min (162 empty bands, k·p interpolation between the k-points) on 16 vCPUs.", "Together these used 7.0 vCPU-hours."]}}